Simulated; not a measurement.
{"formula": "K4NaNp3O8", "space_group": "R-3m", "property": "electric field gradients and quadrupole couplings", "method": {"name": "r²SCAN+U (U = 1 eV on Np)", "program": "dft", "known_error": "In our tests on 74 crystals, none a known magnet or with a U, 83 quadrupole couplings lay typically 10% from the measured ones, but small ones can be far off, and in four salts with nearly degenerate d orbitals Fe's Mössbauer splittings were mostly 1.6 to 3 times too large."}, "notes": ["The gradients are for atoms at rest. Vzz is the tensor's principal value of largest size. A coupling is the size of eQVzz/h, for the isotope's tabulated quadrupole moment Q (Stone, IAEA, INDC(NDS)-0833, 2021). A site's number counts its element's sites in the structure's order.", "Spin–orbit coupling is left out, which can move the gradients at and beside Np. In our tests it moved some heavy elements' by next to nothing, and Bi's in Bi₂Se₃ by over half.", "The gradients are those of the magnetic state, whose order, uneven filling of the orbitals or slight distortion can give a site a gradient or an asymmetry that the structure's symmetry forbids. Where it makes a site's atoms differ, the largest is given. An NQR line leaves out the hyperfine field of that order, which would split it.", "The remaining notes are on the crystal's structure and ground state.", "The ground state's moments on neptunium are the spins alone, without the orbital moments that spin–orbit coupling brings. The real moments on neptunium, and their order, may be quite different, or they may vanish.", "The ground state's two gaps alone don't show whether spin–orbit coupling has inverted the bands.", "r²SCAN+U can choose the wrong magnetic order, or give one to a crystal that really has none."], "caution": "The crystal's structure or ground state is in some doubt; see the notes after the results.", "values": {"sites": {"K1": {"Vzz_1e21_V_per_m2": -4.76, "asymmetry": 0.0, "isotope": "39K", "quadrupole_coupling_size_MHz": 6.94, "highest_NQR_line_MHz": 3.47}, "K2": {"Vzz_1e21_V_per_m2": -2.85, "asymmetry": 0.05, "isotope": "39K", "quadrupole_coupling_size_MHz": 4.16, "highest_NQR_line_MHz": 2.08}, "Na": {"Vzz_1e21_V_per_m2": 0.87, "asymmetry": 0.0, "Vzz_axis": "along c", "isotope": "23Na", "quadrupole_coupling_size_MHz": 2.2, "highest_NQR_line_MHz": 1.1}, "Np": {"Vzz_1e21_V_per_m2": null}, "O1": {"Vzz_1e21_V_per_m2": -0.34, "asymmetry": 0.0, "isotope": "17O", "quadrupole_coupling_size_MHz": 0.21, "highest_NQR_line_MHz": 0.063}, "O2": {"Vzz_1e21_V_per_m2": -0.99, "asymmetry": 0.7, "isotope": "17O", "quadrupole_coupling_size_MHz": 0.615, "highest_NQR_line_MHz": 0.171}}}, "structure": {"cell": {"a": 7.088, "c": 18.58}, "sites": [["K", "3a", 0, 0, 0], ["K", "9e", 0.5, 0, 0], ["Na", "3b", 0, 0, 0.5], ["Np", "9d", 0.5, 0, 0.5], ["O", "6c", 0, 0, 0.2328], ["O", "18h", 0.1534, 0.8466, 0.104]], "relaxed_in": "r²SCAN+U (U = 1 eV on Np)", "starting_structure": "a calculated one from the Alexandria database"}, "ground_state": {"method": "r²SCAN+U", "program": "dft", "energy_above_hull_meV_per_atom": 41, "magnetic_order": "ferromagnetic", "kind_of_order_is_decided_in_this_method": false}, "notes_on_the_results": {"notes": ["In 10²¹ V/m², Vzz comes out as +45.4 (asymmetry 0.38) at Np. That isn't given as a value, since the f shell may be partly filled, and this calculation can't be relied on for which of its orbitals are filled.", "At K1, K2, O1 and O2, a coarser mesh of k-points may change the gradient by up to a quarter, or by 0.04 × 10²¹ V/m² where it is small.", "The remaining notes are on the crystal's structure and ground state.", "The magnetic order is undecided, since the lowest states are too close to rank with confidence.", "The electrons with a U may settle in several states, and this is the lowest that a search found in this cell.", "The crystal comes out as a metal with its U, which suits insulators: a U favours moments, and an order of charges or orbitals that would open a gap can be missed."]}, "run_times": {"this_property": ["r²SCAN+U single point with electric field gradients, 2 runs (16 atoms, spin-polarised): 60 s (7×7×7 k-mesh) and 1.9 min (9×9×9 k-mesh) on 16 vCPUs (Intel Xeon)."]}}